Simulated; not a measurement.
{"formula": "Y2ZrCo2", "space_group": "Immm", "property": "Bader charges", "method": {"name": "r²SCAN, with Bader's analysis of the density", "program": "our DFT code", "known_error": "In our tests on over 100 crystals, our DFT code's and VASP's mean charges of an element differed by 0.01 e in the median, and by about 0.3 e at most, in perchlorates, where our DFT code's match a calculation with all the electrons."}, "notes": ["A Bader charge is not an oxidation state: in a salt it's usually smaller, and in an alloy it also counts how the atoms share the space.", "Our own script averages the atoms' charges, and gives any maximum of the density on a bond between two like atoms of a non-metal or metalloid to those atoms.", "Electrons between the atoms, as in an electride, count as an atom's unless the density has a maximum there.", "The remaining notes are on the crystal's structure and ground state.", "r²SCAN puts the magnetic metals Cr, Fe and Co too low in energy beside many of their compounds, so one that has been made can seem unstable, most of all where that element is among its competing phases.", "r²SCAN can give a metal moments that are too large, or that the real one lacks, and can choose the wrong order."], "caution": "The crystal's structure or ground state is in some doubt; see the notes after the results.", "structure": {"cell": {"a": 3.765, "b": 5.783, "c": 9.509}, "sites": [["Y", "4i", 0, 0, 0.3005], ["Zr", "2b", 0, 0.5, 0.5], ["Co", "4g", 0, 0.3031, 0]], "relaxed_in": "r²SCAN", "starting_structure": "a calculated one from the Alexandria database"}, "values": {"mean_charges_e": {"Y": 1.42, "Zr": 0.45, "Co": -1.65}, "mean_basin_volumes_Å3": {"Y": 17.5, "Zr": 22.2, "Co": 23.2}}, "ground_state": {"method": "r²SCAN", "program": "our DFT code", "energy_above_hull_meV_per_atom": 101, "magnetic_order": "antiferromagnetic"}, "notes_on_the_results": {"notes": ["The remaining notes are on the crystal's structure and ground state.", "In its magnetic order, a distortion strains the crystal by up to 0.3% and shifts atoms by up to 0.02 Å, which is averaged out in the structure that is given."]}, "run_times": {"this_property": ["Our DFT code, r²SCAN single point with Bader charges, 2 runs (10 atoms, 480 k-points, spin-polarised): 1.9 to 2.4 min each on 16 vCPUs (AMD EPYC)."]}}